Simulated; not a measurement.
{"material": "Ag(111) on Ga₂O₃(01−12) (corundum structure)", "family": "metal films on oxides and halides", "design": {"metal": "Ag(111)", "substrate": "alpha-Ga2O3(01-12)"}, "interface": "Ag(111) on Ga₂O₃(01−12) (corundum structure)", "metal_structure": "fcc", "model": "A clean film on a clean face, at 0 K. It is strained to a common cell with at least six of its atoms to a layer, and never to a smaller one or a multiple of that, even where the two lattices match, so it usually meets the face at many different sites. The work of adhesion is the work to part them, or twice the metal's surface energy if that is less. The contact angle follows from it by the Young–Dupré equation.", "method": "r²SCAN+rVV10 with PAW at 450 eV, in the DFT code. The learned potential PET-MAD searched for the face's reconstruction and the film's placing, and DFT relaxed the lowest that it found, with the ceramic's lower half held and the film's outer layers rigid. There is no dipole correction. Each material's crystal and surface energy, and an insulator's band edges, were calculated once beforehand, and aren't among this design's timed runs.", "check_against_measurements": {"summary": "The work of adhesion was compared with published wetting, mostly read at second hand (Harding 1970, Ogino 1973, Li 1992, Gladkikh 2015, and others). Nearly all is of liquid drops, whose works were divided by 0.78, the median ratio of the liquids' measured tensions to the calculated surface energies. On 46 pairs, changes were 0.73 J/m² off, against 0.84 for predicting none, but changes of substrate alone were no better than predicting none, and Fe, Co and Ni on silica came out about 1 J/m² too low. So the least change is supported only for a change of metal. A single contact angle, fitted to all pairs, does better, at 0.60. Pairs that reacted in the laboratory were left out, though some are allowed here, such as Ti on MgO. The angle was not scored, and the height and the barrier are unchecked. Three pairs that were found later, on Y₂O₃ and BaTiO₃, were missed by 0.4 to 0.6 J/m², and leave those figures nearly as they are. Only 16 of the listed crystals were compared, so the rest are unchecked, as are films of Sb, Bi and compounds.", "properties": {"work of adhesion": {"bar": "missed, with an error in a change of 0.73 J/m² where at most 0.45 was allowed, and 73% of signs right where 80% were needed", "least_change_taken_as_resolved": "0.8 J/m²"}}, "failed": {"a work of adhesion's change between two substrates": "an error in a change of 0.68 J/m², against a bar of 0.45 and 0.60 for predicting no change"}}, "known_limit": "The work to part is the strained film's, while the metal's surface energy is the unstrained one. The contact angle, the cap on the work of adhesion and any interface energy therefore mix the two, and may be biased where the strain changes the film's area by over 5%, as it does in this cell. The size of that bias wasn't calculated.", "work_of_adhesion_J_per_m2": 1.06, "work_to_part_J_per_m2": 1.06, "work_to_part_before_sides_relax_J_per_m2": 1.19, "work_to_part_by_PET_MAD_J_per_m2": 0.71, "given_back_as_sides_relax_J_per_m2": {"film": 0.02, "ceramic": 0.12}, "contact_angle_degrees": 98, "metal_surface_energy_J_per_m2": 1.24, "ceramic_surface_energy_mean_of_both_faces_J_per_m2": 1.77, "first_layer_above_highest_ceramic_atom_angstrom": 2.2, "first_layer_to_nearest_ceramic_atom": {"Ag–O": {"least_angstrom": 2.3, "mean_angstrom": 2.65, "film_atoms": 10, "film_atoms_near_the_least": 6, "near_means_within_angstrom": 0.35}, "Ag–Ga": {"least_angstrom": 2.73, "mean_angstrom": 2.99, "film_atoms": 10, "film_atoms_near_the_least": 6, "near_means_within_angstrom": 0.35}}, "in_the_top_angstrom_of_a_cell_of_the_bare_face": "4 O and 2 Ga", "area_angstrom2": 79.3, "film_principal_strains": [0.064, 0.0357], "angle_as_laid_between_film_shortest_in_plane_bond_and_face_shortest_repeat_degrees": 0.0, "k_mesh": [5, 2, 1], "electron_barrier_with_HSE06_edges_eV": 1.23, "ceramic_HSE06_gap_on_its_mesh_eV": 4.76, "barrier_range_over_the_middle_atoms_eV": 0.13, "barrier_definition": "The bulk's HSE06 conduction edge, lined up on the electrostatic potential at the slab's middle atoms, less the slab's r²SCAN+rVV10 Fermi level. The range is the span of those atoms' line-ups. That span is between single sites of a thin, relaxed slab, and isn't the mean's error. In 173 test designs the innermost atoms alone moved the mean by at most about 0.25 eV.", "bulk_HSE06_and_r2SCAN_edges_seconds_on_16_CPUs": 32, "structure_relaxed_by_PET_MAD": {"cell_angstrom": [[0.0, 5.311, 0.0], [-14.923, 0.0, 0.0], [0.0, 0.0, 29.599]], "elements": ["O", "O", "O", "O", "O", "O", "Ga", "Ga", "Ga", "Ga", "Ga", "Ga", "O", "O", "O", "O", "O", "O", "Ga", "Ga", "Ga", "Ga", "Ga", "Ga", "O", "O", "O", "O", "O", "O", "O", "O", "O", "O", "O", "O", "Ga", "Ga", "Ga", "Ga", "Ga", "Ga", "O", "O", "O", "O", "O", "O", "Ga", "Ga", "Ga", "Ga", "Ga", "Ga", "O", "O", "O", "O", "O", "O", "O", "O", "O", "O", "O", "O", "Ga", "Ga", "Ga", "Ga", "Ga", "Ga", "O", "O", "O", "O", "O", "O", "Ga", "Ga", "Ga", "Ga", "Ga", "Ga", "O", "O", "O", "O", "O", "O", "Ag", "Ag", "Ag", "Ag", "Ag", "Ag", "Ag", "Ag", "Ag", "Ag", "Ag", "Ag", "Ag", "Ag", "Ag", "Ag", "Ag", "Ag", "Ag", "Ag", "Ag", "Ag", "Ag", "Ag", "Ag", "Ag", "Ag", "Ag", "Ag", "Ag", "Ag", "Ag", "Ag", "Ag", "Ag", "Ag", "Ag", "Ag", "Ag", "Ag"], "positions_angstrom": [[-8.204, 4.218, 5.5], [-3.229, 4.218, 5.5], [-13.178, 4.218, 5.5], [-9.21, 1.563, 5.5], [-4.236, 1.563, 5.5], [-14.185, 1.563, 5.5], [-7.628, 0.678, 5.912], [-2.653, 0.678, 5.912], [-12.602, 0.678, 5.912], [-9.786, 3.334, 5.912], [-4.812, 3.334, 5.912], [-14.761, 3.334, 5.912], [-5.939, 4.802, 6.48], [-0.965, 4.802, 6.48], [-10.914, 4.802, 6.48], [-6.5, 2.147, 6.481], [-1.526, 2.147, 6.481], [-11.475, 2.147, 6.481], [-7.426, 3.638, 7.292], [-2.451, 3.638, 7.292], [-12.4, 3.638, 7.292], [-9.988, 0.983, 7.292], [-5.014, 0.983, 7.292], [-0.039, 0.983, 7.292], [-8.238, 0.244, 7.727], [-3.264, 0.244, 7.727], [-13.213, 0.244, 7.727], [-9.175, 2.899, 7.727], [-4.201, 2.899, 7.727], [-14.15, 2.899, 7.727], [-5.742, 1.14, 9.079], [-0.768, 1.14, 9.079], [-10.716, 1.14, 9.079], [-6.696, 3.795, 9.079], [-1.721, 3.795, 9.079], [-11.67, 3.795, 9.079], [-9.947, 3.031, 9.455], [-4.972, 3.031, 9.455], [-14.921, 3.031, 9.455], [-7.466, 0.375, 9.455], [-2.491, 0.375, 9.455], [-12.44, 0.375, 9.455], [-8.438, 1.841, 10.206], [-3.464, 1.841, 10.206], [-13.413, 1.841, 10.206], [-8.972, 4.496, 10.206], [-3.998, 4.496, 10.206], [-13.947, 4.496, 10.206], [-9.952, 0.655, 10.941], [-4.976, 0.655, 10.934], [-14.923, 0.655, 10.938], [-7.464, 3.31, 10.933], [-2.486, 3.31, 10.938], [-12.437, 3.31, 10.942], [-5.742, 2.538, 11.333], [-0.768, 2.54, 11.342], [-10.715, 2.539, 11.338], [-6.694, 5.194, 11.337], [-1.721, 5.192, 11.336], [-11.671, 5.195, 11.341], [-8.22, 3.44, 12.711], [-3.246, 3.441, 12.726], [-13.183, 3.436, 12.724], [-9.202, 0.782, 12.726], [-4.212, 0.788, 12.716], [-14.175, 0.782, 12.717], [-7.465, 0.042, 13.077], [-2.475, 0.035, 13.084], [-12.429, 0.04, 13.089], [-9.963, 2.692, 13.089], [-4.983, 2.692, 13.078], [-0.005, 2.701, 13.086], [-5.945, 4.141, 13.917], [-0.995, 4.149, 13.928], [-10.923, 4.148, 13.936], [-6.478, 1.487, 13.914], [-1.525, 1.489, 13.932], [-11.451, 1.492, 13.936], [-7.534, 3.001, 14.523], [-2.59, 2.996, 14.557], [-12.514, 3.0, 14.574], [-9.86, 0.344, 14.578], [-4.89, 0.34, 14.526], [-14.855, 0.347, 14.546], [-8.197, 4.787, 14.942], [-3.267, 4.777, 14.973], [-13.218, 4.792, 14.918], [-9.158, 2.131, 14.937], [-4.235, 2.119, 14.981], [-14.171, 2.137, 14.918], [-16.127, 10.223, 17.175], [-14.689, 7.553, 17.187], [-19.127, 10.208, 17.226], [-17.577, 7.56, 17.245], [-22.082, 10.216, 17.118], [-20.63, 7.565, 17.098], [-25.159, 10.239, 17.251], [-23.608, 7.562, 17.232], [-28.046, 10.209, 17.227], [-26.565, 7.576, 17.216], [-16.12, 6.63, 19.466], [-14.643, 9.286, 19.448], [-19.136, 6.644, 19.457], [-17.631, 9.299, 19.479], [-22.086, 6.644, 19.411], [-20.628, 9.296, 19.412], [-25.073, 6.647, 19.493], [-23.579, 9.304, 19.456], [-28.085, 6.635, 19.46], [-26.599, 9.286, 19.492], [-16.134, 8.373, 21.746], [-14.642, 5.717, 21.746], [-19.119, 8.373, 21.746], [-17.626, 5.717, 21.746], [-22.103, 8.373, 21.746], [-20.611, 5.717, 21.746], [-25.088, 8.373, 21.746], [-23.596, 5.717, 21.746], [-28.073, 8.373, 21.746], [-26.58, 5.717, 21.746], [-16.134, 10.143, 24.099], [-14.642, 7.488, 24.099], [-19.118, 10.143, 24.099], [-17.626, 7.488, 24.099], [-22.103, 10.143, 24.099], [-20.611, 7.488, 24.099], [-25.088, 10.143, 24.099], [-23.596, 7.488, 24.099], [-28.073, 10.143, 24.099], [-26.58, 7.488, 24.099]]}, "structure_relaxed_by_DFT": {"cell_angstrom": [[0.0, 5.311, 0.0], [-14.923, 0.0, 0.0], [0.0, 0.0, 29.599]], "elements": ["O", "O", "O", "O", "O", "O", "Ga", "Ga", "Ga", "Ga", "Ga", "Ga", "O", "O", "O", "O", "O", "O", "Ga", "Ga", "Ga", "Ga", "Ga", "Ga", "O", "O", "O", "O", "O", "O", "O", "O", "O", "O", "O", "O", "Ga", "Ga", "Ga", "Ga", "Ga", "Ga", "O", "O", "O", "O", "O", "O", "Ga", "Ga", "Ga", "Ga", "Ga", "Ga", "O", "O", "O", "O", "O", "O", "O", "O", "O", "O", "O", "O", "Ga", "Ga", "Ga", "Ga", "Ga", "Ga", "O", "O", "O", "O", "O", "O", "Ga", "Ga", "Ga", "Ga", "Ga", "Ga", "O", "O", "O", "O", "O", "O", "Ag", "Ag", "Ag", "Ag", "Ag", "Ag", "Ag", "Ag", "Ag", "Ag", "Ag", "Ag", "Ag", "Ag", "Ag", "Ag", "Ag", "Ag", "Ag", "Ag", "Ag", "Ag", "Ag", "Ag", "Ag", "Ag", "Ag", "Ag", "Ag", "Ag", "Ag", "Ag", "Ag", "Ag", "Ag", "Ag", "Ag", "Ag", "Ag", "Ag"], "positions_angstrom": [[-8.204, 4.218, 5.5], [-3.229, 4.218, 5.5], [-13.178, 4.218, 5.5], [-9.21, 1.563, 5.5], [-4.236, 1.563, 5.5], [-14.185, 1.563, 5.5], [-7.628, 0.678, 5.912], [-2.653, 0.678, 5.912], [-12.602, 0.678, 5.912], [-9.786, 3.334, 5.912], [-4.812, 3.334, 5.912], [-14.761, 3.334, 5.912], [-5.939, 4.802, 6.48], [-0.965, 4.802, 6.48], [-10.914, 4.802, 6.48], [-6.5, 2.147, 6.481], [-1.526, 2.147, 6.481], [-11.475, 2.147, 6.481], [-7.426, 3.638, 7.292], [-2.451, 3.638, 7.292], [-12.4, 3.638, 7.292], [-9.988, 0.983, 7.292], [-5.014, 0.983, 7.292], [-0.039, 0.983, 7.292], [-8.238, 0.244, 7.727], [-3.264, 0.244, 7.727], [-13.213, 0.244, 7.727], [-9.175, 2.899, 7.727], [-4.201, 2.899, 7.727], [-14.15, 2.899, 7.727], [-5.742, 1.14, 9.079], [-0.768, 1.14, 9.079], [-10.716, 1.14, 9.079], [-6.696, 3.795, 9.079], [-1.721, 3.795, 9.079], [-11.67, 3.795, 9.079], [-9.947, 3.031, 9.455], [-4.972, 3.031, 9.455], [-14.921, 3.031, 9.455], [-7.466, 0.375, 9.455], [-2.491, 0.375, 9.455], [-12.44, 0.375, 9.455], [-8.438, 1.841, 10.206], [-3.464, 1.841, 10.206], [-13.413, 1.841, 10.206], [-8.972, 4.496, 10.206], [-3.998, 4.496, 10.206], [-13.947, 4.496, 10.206], [-9.95, 0.651, 10.959], [-4.974, 0.652, 10.954], [-14.923, 0.65, 10.956], [-7.464, 3.307, 10.953], [-2.488, 3.307, 10.959], [-12.437, 3.306, 10.958], [-5.735, 2.545, 11.316], [-0.764, 2.545, 11.319], [-10.709, 2.543, 11.318], [-6.7, 5.201, 11.318], [-1.729, 5.198, 11.318], [-11.676, 5.199, 11.319], [-8.216, 3.445, 12.698], [-3.242, 3.443, 12.713], [-13.186, 3.439, 12.703], [-9.2, 0.784, 12.709], [-4.218, 0.792, 12.706], [-14.175, 0.785, 12.699], [-7.465, 0.048, 13.085], [-2.482, 0.043, 13.091], [-12.432, 0.045, 13.091], [-9.957, 2.698, 13.092], [-4.976, 2.702, 13.084], [-0.003, 2.703, 13.089], [-5.948, 4.162, 13.889], [-0.99, 4.162, 13.9], [-10.925, 4.16, 13.903], [-6.48, 1.508, 13.888], [-1.519, 1.506, 13.9], [-11.451, 1.505, 13.904], [-7.525, 3.014, 14.538], [-2.569, 3.011, 14.578], [-12.503, 3.011, 14.571], [-9.874, 0.355, 14.585], [-4.904, 0.358, 14.547], [-14.862, 0.357, 14.553], [-8.202, 4.809, 14.911], [-3.261, 4.803, 14.928], [-13.218, 4.807, 14.878], [-9.163, 2.151, 14.896], [-4.234, 2.148, 14.943], [-14.16, 2.152, 14.884], [-16.137, 10.215, 17.094], [-14.719, 7.563, 17.135], [-19.13, 10.214, 17.18], [-17.573, 7.551, 17.193], [-22.033, 10.24, 17.054], [-20.63, 7.58, 17.033], [-25.153, 10.225, 17.19], [-23.596, 7.576, 17.186], [-28.025, 10.221, 17.178], [-26.541, 7.569, 17.142], [-16.118, 6.616, 19.389], [-14.636, 9.304, 19.366], [-19.13, 6.656, 19.378], [-17.633, 9.3, 19.394], [-22.086, 6.649, 19.343], [-20.625, 9.292, 19.347], [-25.066, 6.642, 19.408], [-23.576, 9.325, 19.373], [-28.085, 6.658, 19.373], [-26.597, 9.277, 19.41], [-16.133, 8.382, 21.629], [-14.64, 5.726, 21.629], [-19.118, 8.382, 21.629], [-17.625, 5.726, 21.629], [-22.102, 8.382, 21.629], [-20.61, 5.726, 21.629], [-25.087, 8.382, 21.629], [-23.594, 5.726, 21.629], [-28.072, 8.382, 21.629], [-26.579, 5.726, 21.629], [-16.133, 10.152, 23.982], [-14.64, 7.497, 23.982], [-19.117, 10.152, 23.982], [-17.625, 7.497, 23.982], [-22.102, 10.152, 23.982], [-20.61, 7.497, 23.982], [-25.087, 10.152, 23.982], [-23.594, 7.497, 23.982], [-28.072, 10.152, 23.982], [-26.579, 7.497, 23.982]]}, "run_times": ["search of a film's placings with PET-MAD (130 atoms): 66 s on 16 vCPUs (Intel Xeon).", "r²SCAN+rVV10 relaxation of a slab, 5 runs (40 to 130 atoms): 66 to 406 s each on 16 vCPUs (AMD EPYC).", "r²SCAN+rVV10 levels of a slab (130 atoms): 106 s on 16 vCPUs (AMD EPYC)."]}